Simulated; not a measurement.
{"formula": "LaTaON2", "space_group": "Fmmm", "property": "pair of antisites", "of": {"defect": "La and Ta on each other's sites", "charge": 0}, "method": {"name": "r²SCAN supercell, relaxed in a fixed cell", "program": "dft", "known_error": "It wasn't checked against measurement; in our tests larger cells changed it by up to 0.52 eV, and may change it by more where the two atoms aren't neighbours or leave their sites."}, "notes": ["Only the neutral defect was calculated, though in a crystal with a gap a charged one may cost less.", "The values leave out spin–orbit coupling."], "structure": {"cell": {"a": 7.911, "b": 8.031, "c": 8.268}, "sites": [["La", "8i", 0, 0, 0.2459], ["Ta", "8e", 0.25, 0.25, 0], ["O", "8h", 0, 0.3103, 0], ["N", "8f", 0.25, 0.25, 0.25], ["N", "8g", 0.1901, 0, 0]], "relaxed_in": "r²SCAN", "starting_structure": "a calculated one from the Materials Project"}, "values": {"energy_to_exchange_two_nearby_atoms_eV": null}, "ground_state": {"method": "r²SCAN", "program": "dft", "energy_above_hull_meV_per_atom": 50, "magnetic_order": "none"}, "notes_on_the_results": {"notes": ["Its energy isn't settled. One La lies 6.6 Å away, about as far as the supercell reaches, yet its bond to one N, which is 4.6 Å from the defect, goes from 2.62 to 3.09 Å. So the distortion may be that of the defect and its copies together, and a lone one's may differ. The crystal itself has a lower form, into which the defect lets it relax. With both atoms back on their own sites, the supercell of 80 atoms relaxes to 4 meV per atom under the crystal, or 0.32 eV in all. There O has moved furthest, by 0.29 Å, and to within 0.1 Å the space group is Cm. In a supercell of 80 atoms that repeats every 11.3 Å, the calculation gave 4.86 eV for the exchange of La–Ta (3.52 Å). The swap is set against the supercell relaxed without it, which lies 0.32 eV under the undistorted crystal. A lone swap's energy in this crystal may be very different, so nothing here counts as a value. A learned potential (PET-OMat) finds the crystal itself ready to distort, as DFT does, so DFT started from the undistorted crystal. Other minima weren't looked for, and one may be lower.", "The remaining notes are on the crystal's structure and ground state.", "The crystal's relaxation began in space group C2/m with 10 atoms in the primitive cell, and ended within 0.03 Å of the higher symmetry of space group Fmmm.", "The crystal lies 50 meV per atom above another structure of this formula, one from OQMD in space group P1.", "At its size, the gap in r²SCAN is typically 20 to 40% too narrow, by our tests, and can be under half the real one."]}, "run_times": {"this_property": ["The learned potential PET-OMat, relaxations of a supercell with an antisite pair (80 atoms, 2 defect positions): 42 s on 16 vCPUs (Intel Xeon).", "r²SCAN relaxation in a fixed cell, 3 runs (80 atoms, 8 k-points): from 51 s (8 steps) to 99 s (13 steps) on 16 vCPUs (AMD EPYC), summing to 3.8 min.", "r²SCAN single point, 6 runs (80 atoms): from 44 s (8 k-points, spin-polarised) to 59 s (16 k-points) on 16 vCPUs (AMD EPYC), summing to 4.8 min.", "r²SCAN single point, 2 runs (10 atoms): 7 s (64 k-points) and 9 s (128 k-points) on 4 vCPUs (AMD EPYC).", "Together these used 2.5 vCPU-hours.", "Its runs, timed or not, include those on the perfect crystal."]}}